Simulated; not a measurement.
{"formula": "C24H28Nd2O26", "space_group": "P-1", "property": "Bader charges", "method": {"name": "r²SCAN+rVV10, with Bader's analysis of the density", "program": "our DFT code", "known_error": "In our tests on ten compounds of lanthanides with 4f in the core, our DFT code's charge on the lanthanide was 0.03 to 0.08 e higher than VASP's, and no other element's differed by more."}, "notes": ["Sites are numbered by element in the order of the structure's list, and are given only where an element's atoms differ by 0.05 e or more.", "A Bader charge is not an oxidation state: in a salt it's usually smaller, and in an alloy it also counts how the atoms share the space.", "Our own script averages the atoms' charges, and gives any maximum of the density on a bond between two like atoms of a non-metal or metalloid to those atoms.", "The remaining notes are on the crystal's structure and ground state.", "Nd is calculated as trivalent, with its 4f electrons held in the core, so their moment and levels are left out. Its PAW file is pslibrary's, regenerated with an added f projector that was set by agreement with VASP.", "The gap in r²SCAN+rVV10 is usually too narrow, but the 4f levels that are left out, above all Pr's and Tb's, can really lie inside a wide gap, and make the real one narrower still."], "structure": {"cell": {"a": 7.926, "b": 9.677, "c": 10.846, "alpha": 74.76, "beta": 74.22, "gamma": 75.6}, "sites": [["Nd", "2i", 0.0429, 0.297, 0.1421], ["H", "2i", 0.0225, 1.017, 0.7427], ["H", "2i", -0.0129, 0.4605, 0.7204], ["H", "2i", 0.0869, 0.1452, 0.5188], ["H", "2i", 0.1449, 0.9734, 0.1398], ["H", "2i", 0.1843, 0.7705, 0.5399], ["H", "2i", 0.2398, 0.79, 0.9691], ["H", "2i", 0.2296, 0.5566, 0.0878], ["H", "2i", 0.2607, 0.4547, 0.4095], ["H", "2i", 0.3186, 0.6639, 0.89], ["H", "2i", 0.3099, 0.0248, 0.9521], ["H", "2i", 0.3326, 0.4379, 0.1905], ["H", "2i", 0.3695, 0.9649, 0.7381], ["H", "2i", 0.4627, 0.8923, 0.9344], ["H", "2i", 0.447, 0.7866, 0.2201], ["C", "2i", 0.2154, 0.3299, 0.8592], ["C", "2i", 0.2272, 0.4047, 0.6164], ["C", "2i", 0.2785, 0.1394, 0.3157], ["C", "2i", 0.3107, 0.3346, 0.7215], ["C", "2i", 0.3171, 0.0481, 0.5464], ["C", "2i", 0.327, 0.4033, 0.4897], ["C", "2i", 0.3914, 0.6594, 0.6716], ["C", "2i", 0.3915, 0.0675, 0.4107], ["C", "2i", 0.4077, 0.7264, 0.4289], ["C", "2i", 0.4265, 0.9806, 0.6337], ["C", "2i", 0.4922, 0.6601, 0.5351], ["C", "2i", 0.4904, 0.2679, 0.698], ["O", "2i", 0.0333, 0.0357, 0.171], ["O", "2i", 0.0537, 0.4707, 0.63], ["O", "2i", 0.1112, 0.4431, 0.8948], ["O", "2i", 0.1149, 0.1942, 0.3592], ["O", "2i", 0.1414, 0.0936, 0.595], ["O", "2i", 0.2145, 0.6986, 0.9592], ["O", "2i", 0.223, 0.7093, 0.6885], ["O", "2i", 0.2389, 0.2135, 0.9441], ["O", "2i", 0.2216, 0.4673, 0.1575], ["O", "2i", 0.2332, 0.7873, 0.444], ["O", "2i", 0.3379, 0.1501, 0.1936], ["O", "2i", 0.3412, 0.9194, 0.9845], ["O", "2i", 0.4676, 0.6136, 0.7665]], "relaxed_in": "r²SCAN+rVV10", "starting_structure": "a measured one from the Crystallography Open Database"}, "values": {"mean_charges_e": {"Nd": 2.35, "H": 0.52, "C": 0.56, "O": -1.26}, "charges_of_unlike_sites_e": {"H1": 0.65, "H2": 0.61, "H3": 0.66, "H4": 0.62, "H5": 0.64, "H6": 0.65, "H7": 0.65, "H8": 0.1, "H9": 0.64, "H10": 0.63, "H11": 0.66, "H12": 0.09, "H13": 0.64, "H14": 0.09, "C1": 1.66, "C2": 0.59, "C3": 1.65, "C4": -0.02, "C5": 0.57, "C6": 0.01, "C7": 1.67, "C8": 0.01, "C9": 0.6, "C10": 0.01, "C11": 0.0, "C12": 0.0, "O1": -1.26, "O2": -1.19, "O3": -1.31, "O4": -1.26, "O5": -1.22, "O6": -1.3, "O7": -1.29, "O8": -1.27, "O9": -1.3, "O10": -1.21, "O11": -1.28, "O12": -1.26, "O13": -1.28}, "mean_basin_volumes_Å3": {"Nd": 15.8, "H": 2.7, "C": 7.9, "O": 16.4}}, "ground_state": {"method": "r²SCAN+rVV10", "program": "our DFT code", "energy_above_hull_meV_per_atom": 114, "magnetic_order_without_4f_moments": "none"}, "notes_on_the_results": {"notes": ["The basins leave out 5% of the cell, where the density is under 0.001 electrons per bohr³."]}, "run_times": {"this_property": ["Our DFT code, r²SCAN+rVV10 single point with Bader charges (80 atoms, 60 k-points): 59 s on 16 vCPUs (AMD EPYC)."]}}